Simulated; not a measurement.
{"formula": "Sc2Mn4Fe3C3", "space_group": "C2/c", "property": "altermagnetism and spin splitting", "method": {"name": "r²SCAN", "program": "dft", "known_error": "Its classing of a given order agreed with a second analysis for all 137 antiferromagnets in our tests, so it is as sure as the calculated order and structure."}, "notes": ["The remaining notes are on the crystal's structure and ground state.", "r²SCAN puts the magnetic metals Cr, Fe and Co too low in energy beside many of their compounds, so one that has been made can seem unstable, most of all where that element is among its competing phases.", "r²SCAN can give a metal moments that are too large, or that the real one lacks, and can choose the wrong order."], "structure": {"cell": {"a": 8.834, "b": 5.122, "c": 12.813, "beta": 103.8}, "sites": [["Sc", "8f", 0.04, 0.0814, 0.8791], ["Mn", "8f", 0.1094, 0.4053, 0.0772], ["Mn", "8f", 0.2293, 0.4215, 0.4229], ["Fe", "4e", 0, 0.4195, 0.25], ["Fe", "8f", 0.2476, 0.1611, 0.2513], ["C", "4c", 0.25, 0.25, 0], ["C", "8f", 0.0887, 0.2662, 0.5001]], "relaxed_in": "r²SCAN", "starting_structure": "a calculated one from the Open Quantum Materials Database"}, "values": {"is_altermagnet": false, "largest_spin_moment_within_a_sphere_μB": 2.93, "best_other_order_less_best_altermagnet_meV_per_magnetic_atom": -59}, "ground_state": {"method": "r²SCAN", "program": "dft", "energy_above_hull_meV_per_atom": 68, "magnetic_order": "antiferromagnetic"}, "notes_on_the_results": {"notes": ["In the calculated order, spins are parallel out to 2.56 Å, and opposed in all of the Mn1–Mn1 pairs at 2.60 Å and in none of the Fe2–Mn2 pairs at 2.60 Å. An element's sites are numbered as they come in the structure. The real crystal's pattern can be another.", "It isn't an altermagnet, since an inversion takes one spin's atoms to the other's, which makes the two spins' bands the same at every k-point. Of the orders that were searched, the best altermagnet lies 59 meV per Mn or Fe atom higher. That compares the best order of each sort on the structure and k-points of the search's rougher runs, and so leaves out what each gains by relaxing."]}}